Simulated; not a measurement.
{"series": "The ions of HfF2Clₙ, in the gas", "what_changes": "the number of Cl ligands, n", "about": "These values are gathered from the members' own records, and the series may have further members that aren't given here. A pair of members is compared in the methods that have both. The methods disagree on it if two put it in opposite orders, each by more than any stated margin, and it's otherwise too close to tell if one is within that margin. Signs are counted likewise. A percentage is null where the mean size is within the margin. Agreement between methods doesn't show that they're right.", "quantities": [{"quantity": "the vertical ionisation energy, in eV", "methods_and_checks": ["Single points in PySCF, in a triple-zeta basis with diffuse functions (quadruple zeta for CCSD(T)), on ωB97X-D3(BJ) structures, with a shared spin–orbit shift and, unless the value is vertical, zero-point energy. A member may never have been made. The check that follows covers only the members that are marked as within it. On 24 measured vertical ionisation energies of transition metals' compounds (d⁰ and d¹⁰ halides and oxides, metallocenes and two carbonyls), ωB97M-V is off by a mean of 0.22 eV (2.3%), which passes the limit of 5% that was set beforehand, as do its trends."], "members": [{"member": "HfF2", "ωB97M-V": 8.05, "PBE0-D3(BJ)": 7.84, "r²SCAN-D4": 7.84, "B2GP-PLYP-D3(BJ)": 7.94, "CCSD(T)": 8.1}, {"member": "HfF2Cl", "ωB97M-V": 8.23, "PBE0-D3(BJ)": 8.32, "r²SCAN-D4": 8.36, "B2GP-PLYP-D3(BJ)": 8.25, "CCSD(T)": 8.22}, {"member": "HfF2Cl2", "ωB97M-V": 12.3, "PBE0-D3(BJ)": 11.93, "r²SCAN-D4": 11.73, "B2GP-PLYP-D3(BJ)": 12.2, "CCSD(T)": 12.37}], "agreement": {"margin": 0.05, "all methods": {"on_each_member's_sign": {"agree": 3, "disagree": 0}, "on_each_pair's_order": {"agree": 3, "disagree": 0}}, "PBE0-D3(BJ) against ωB97M-V": {"on_each_member's_sign": {"agree": 3, "disagree": 0}, "on_each_pair's_order": {"agree": 3, "disagree": 0}, "mean_difference": -0.163, "mean_absolute_difference_as_percent_of_the_mean_size": 2.3, "mean_absolute_difference_in_changes_between_members_as_percent_of_their_mean_size": 10.8}, "r²SCAN-D4 against ωB97M-V": {"on_each_member's_sign": {"agree": 3, "disagree": 0}, "on_each_pair's_order": {"agree": 3, "disagree": 0}, "mean_difference": -0.217, "mean_absolute_difference_as_percent_of_the_mean_size": 3.2, "mean_absolute_difference_in_changes_between_members_as_percent_of_their_mean_size": 16.5}, "B2GP-PLYP-D3(BJ) against ωB97M-V": {"on_each_member's_sign": {"agree": 3, "disagree": 0}, "on_each_pair's_order": {"agree": 3, "disagree": 0}, "mean_difference": -0.0633, "mean_absolute_difference_as_percent_of_the_mean_size": 0.8, "mean_absolute_difference_in_changes_between_members_as_percent_of_their_mean_size": 3.1}, "CCSD(T) against ωB97M-V": {"on_each_member's_sign": {"agree": 3, "disagree": 0}, "on_each_pair's_order": {"agree": 3, "disagree": 0}, "mean_difference": 0.0367, "mean_absolute_difference_as_percent_of_the_mean_size": 0.5, "mean_absolute_difference_in_changes_between_members_as_percent_of_their_mean_size": 1.9}}}, {"quantity": "the adiabatic ionisation energy, in eV", "methods_and_checks": ["Single points in PySCF, in a triple-zeta basis with diffuse functions (quadruple zeta for CCSD(T)), on ωB97X-D3(BJ) structures, with a shared spin–orbit shift and, unless the value is vertical, zero-point energy. A member may never have been made. Each ion has the lowest form that any start reached. Other isomers weren't searched for, and may lie lower. The check that follows covers only the members that are marked as within it. On 23 measured adiabatic ionisation energies of transition metals' compounds (small oxides, carbonyls, Cp compounds and three monofluorides), ωB97M-V is off by a mean of 0.22 eV (2.9%), which passes the limit of 5% that was set beforehand, as do its trends."], "members": [{"member": "HfF2", "ωB97M-V": 7.78, "PBE0-D3(BJ)": 7.52, "r²SCAN-D4": 7.48, "B2GP-PLYP-D3(BJ)": 7.68, "CCSD(T)": 7.86}, {"member": "HfF2Cl", "ωB97M-V": 7.93, "PBE0-D3(BJ)": 7.95, "r²SCAN-D4": 7.96, "B2GP-PLYP-D3(BJ)": 7.96, "CCSD(T)": 7.96}, {"member": "HfF2Cl2", "ωB97M-V": 11.57, "PBE0-D3(BJ)": 11.4, "r²SCAN-D4": 11.38, "B2GP-PLYP-D3(BJ)": 11.58, "CCSD(T)": 11.68}], "agreement": {"margin": 0.05, "all methods": {"on_each_member's_sign": {"agree": 3, "disagree": 0}, "on_each_pair's_order": {"agree": 3, "disagree": 0}}, "PBE0-D3(BJ) against ωB97M-V": {"on_each_member's_sign": {"agree": 3, "disagree": 0}, "on_each_pair's_order": {"agree": 3, "disagree": 0}, "mean_difference": -0.137, "mean_absolute_difference_as_percent_of_the_mean_size": 1.6, "mean_absolute_difference_in_changes_between_members_as_percent_of_their_mean_size": 7.4}, "r²SCAN-D4 against ωB97M-V": {"on_each_member's_sign": {"agree": 3, "disagree": 0}, "on_each_pair's_order": {"agree": 3, "disagree": 0}, "mean_difference": -0.153, "mean_absolute_difference_as_percent_of_the_mean_size": 1.9, "mean_absolute_difference_in_changes_between_members_as_percent_of_their_mean_size": 8.7}, "B2GP-PLYP-D3(BJ) against ωB97M-V": {"on_each_member's_sign": {"agree": 3, "disagree": 0}, "on_each_pair's_order": {"agree": 3, "disagree": 0}, "mean_difference": -0.02, "mean_absolute_difference_as_percent_of_the_mean_size": 0.5, "mean_absolute_difference_in_changes_between_members_as_percent_of_their_mean_size": 3.4}, "CCSD(T) against ωB97M-V": {"on_each_member's_sign": {"agree": 3, "disagree": 0}, "on_each_pair's_order": {"agree": 3, "disagree": 0}, "mean_difference": 0.0733, "mean_absolute_difference_as_percent_of_the_mean_size": 0.8, "mean_absolute_difference_in_changes_between_members_as_percent_of_their_mean_size": 2.1}}}, {"quantity": "the adiabatic electron affinity, in eV", "methods_and_checks": ["Single points in PySCF, in a triple-zeta basis with diffuse functions (quadruple zeta for CCSD(T)), on ωB97X-D3(BJ) structures, with a shared spin–orbit shift and, unless the value is vertical, zero-point energy. A member may never have been made. Each ion has the lowest form that any start reached. Other isomers weren't searched for, and may lie lower. The check that follows covers only the members that are marked as within it. On 36 measured adiabatic electron affinities of transition metals' compounds (mostly oxides and carbonyls, with only two halides), ωB97M-V is off by a mean of 0.20 eV (9.8%), which passes the limit of 12% that was set beforehand, as do its trends."], "members": [{"member": "HfF2", "ωB97M-V": 0.79, "PBE0-D3(BJ)": 0.91, "r²SCAN-D4": 0.85, "B2GP-PLYP-D3(BJ)": 0.83, "CCSD(T)": 0.77}, {"member": "HfF2Cl", "ωB97M-V": 1.29, "PBE0-D3(BJ)": 1.17, "r²SCAN-D4": 1.06, "B2GP-PLYP-D3(BJ)": 1.28, "CCSD(T)": 1.38}, {"member": "HfF2Cl2", "ωB97M-V": 0.83, "PBE0-D3(BJ)": 0.82, "r²SCAN-D4": 0.83, "B2GP-PLYP-D3(BJ)": 0.79, "CCSD(T)": 0.83}], "agreement": {"margin": 0.05, "all methods": {"on_each_member's_sign": {"agree": 3, "disagree": 0}, "on_each_pair's_order": {"agree": 2, "disagree": 1}}, "PBE0-D3(BJ) against ωB97M-V": {"on_each_member's_sign": {"agree": 3, "disagree": 0}, "on_each_pair's_order": {"agree": 2, "disagree": 0, "too_close_to_tell": 1}, "mean_difference": -0.00333, "mean_absolute_difference_as_percent_of_the_mean_size": 8.6, "mean_absolute_difference_in_changes_between_members_as_percent_of_their_mean_size": 48.0}, "r²SCAN-D4 against ωB97M-V": {"on_each_member's_sign": {"agree": 3, "disagree": 0}, "on_each_pair's_order": {"agree": 2, "disagree": 0, "too_close_to_tell": 1}, "mean_difference": -0.0567, "mean_absolute_difference_as_percent_of_the_mean_size": 10.0, "mean_absolute_difference_in_changes_between_members_as_percent_of_their_mean_size": 58.0}, "B2GP-PLYP-D3(BJ) against ωB97M-V": {"on_each_member's_sign": {"agree": 3, "disagree": 0}, "on_each_pair's_order": {"agree": 2, "disagree": 0, "too_close_to_tell": 1}, "mean_difference": -0.00333, "mean_absolute_difference_as_percent_of_the_mean_size": 3.1, "mean_absolute_difference_in_changes_between_members_as_percent_of_their_mean_size": 16.0}, "CCSD(T) against ωB97M-V": {"on_each_member's_sign": {"agree": 3, "disagree": 0}, "on_each_pair's_order": {"agree": 2, "disagree": 0, "too_close_to_tell": 1}, "mean_difference": 0.0233, "mean_absolute_difference_as_percent_of_the_mean_size": 3.8, "mean_absolute_difference_in_changes_between_members_as_percent_of_their_mean_size": 22.0}}}, {"quantity": "the peak of the total cross section for ionisation by electrons, in Å²", "methods_and_checks": ["The binary-encounter-Bethe (BEB) model, on PySCF's Hartree–Fock orbitals with its threshold moved to DFT's ionisation energy, or on G₀W₀'s levels from ωB97X-D3(BJ). Both have core potentials beyond Ne. On 1 measured peak cross section of a transition metal's compound, BEB on Hartree–Fock's levels is off by 0.30 Å² (2.0%), but that is too few to judge."], "members": [{"member": "HfF2", "BEB on Hartree–Fock's levels": 6.18, "BEB on G₀W₀'s levels": 7.18}, {"member": "HfF2Cl", "BEB on Hartree–Fock's levels": 8.48, "BEB on G₀W₀'s levels": 9.75}, {"member": "HfF2Cl2", "BEB on Hartree–Fock's levels": 10.6, "BEB on G₀W₀'s levels": 12.2}], "agreement": {"BEB on G₀W₀'s levels against BEB on Hartree–Fock's levels": {"on_each_member's_sign": {"agree": 3, "disagree": 0}, "on_each_pair's_order": {"agree": 3, "disagree": 0}, "mean_difference": 1.29, "mean_absolute_difference_as_percent_of_the_mean_size": 15.3, "mean_absolute_difference_in_changes_between_members_as_percent_of_their_mean_size": 13.6}}}, {"quantity": "the mean static electronic polarisability, in Å³", "methods_and_checks": ["ωB97M-V without its VV10 term, in PySCF, with all electrons in x2c-TZVPPall and diffuse functions. The polarisability is the electronic part alone, from the dipole in small static fields. The check that follows covers only the members that are marked as within it. On 16 measured polarisabilities (of hydrides, halides, three metallocenes and OsO4), ωB97M-V is off by a mean of 0.31 Å³ (3.6%), which passes the limit of 6% that was set beforehand, as do its trends."], "members": [{"member": "HfF2", "ωB97M-V": 9.96}, {"member": "HfF2Cl", "ωB97M-V": 8.61}, {"member": "HfF2Cl2", "ωB97M-V": 9.46}]}]}